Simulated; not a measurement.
{"material": "amorphous SiO₂/largely crystalline HfO₂ with an oxide layer of 75% Ba and 25% Y", "family": "dipole layers between amorphous silica and largely crystalline hafnia", "design": {"dopant": "Ba", "codopant": "Y", "share": 25}, "added_cations_1e14_per_cm2": {"Ba": 5.44, "Y": 1.81}, "method": "Learned potentials made this structure. NEP89 quenched the two films, and PET-MAD relaxed them, and then, with every mass set to 25 u, melted the middle of the stack at 5000 K, held it at 3200 K for 4.5 ps, cooled it to 1400 K in 9 ps and then to 100 K, and relaxed it. r²SCAN at 500 eV (PAW, Γ point, dipole correction) then relaxed it for up to 12 steps, towards 0.12 eV/Å. Atoms tagged 0 stayed where the potentials put them, and those tagged 2 moved as one body. The undoped stacks' and crystalline oxides' values were calculated beforehand in the DFT code, with the same PAW files. A threshold shift is the vacuum step of a blank, which is the same stack with a layer of HfO₂, less this stack's.", "check_against_measurements": "This method missed its check: for six elements, differences between mean shifts were 0.32 V off, where 0.25 was allowed and predicting no change gives 0.44. That supports a large change's direction, and not its size. The other quantities are unchecked. No measured shift was compared for Ba. Measured with Y alone, in other stacks: −0.14 V for 0.1 nm of its oxide, and −0.22 V for 0.7 nm (Zheng et al., IEEE Transactions on Electron Devices, 2022).", "limits": "There is no silicon channel, gate metal or fixed charge, and the layer was put at the interface by hand. The potentials have no explicit long-range electrostatics. PET-MAD's energies favour large dipoles more than r²SCAN's do, so it probably exaggerates differences between layers. The slab's free faces can set its gap. The melt's height is fixed by an assumed volume for each oxide, which the added thickness mostly repeats.", "note": "This is one small glass. Its step scatters from glass to glass by 0.6 to 1.2 V, depending on the layer, so only the mean of many is a prediction. A state's shares are as the DFT code divides it among the atoms, and another division would give other shares.", "zero_of_the_shifts": "The blank only adds HfO₂ to HfO₂, which should shift nothing, yet its vacuum step lies 0.26 ± 0.05 V from that of the stack with no layer, for an unknown cause. So the zero of these shifts is unsure by about that much, and those from the blank were mostly more negative than the measured ones.", "threshold_shift_of_all_cells_V": {"mean": -1.22, "standard_error": 0.086, "cells": 128, "mean_from_the_stack_with_no_layer": -0.955}, "r2SCAN": {"vacuum_step_hafnia_less_silica_eV": -0.312, "slab_gap_eV": 4.005, "highest_filled_state_shares": {"Si": 0.0, "O": 0.93, "Hf": 0.04, "Ba": 0.02, "Y": 0.01}, "lowest_empty_state_shares": {"Si": 0.24, "O": 0.65, "Hf": 0.01, "Ba": 0.07, "Y": 0.03}, "threshold_shift_V": -1.71, "largest_force_left_eV_per_angstrom": 0.078, "dopants": {"Ba": {"effective_coordination_number": 4.71, "oxygen_bond_angstrom": 2.642, "share_of_its_oxygens_on_Si": 0.57, "share_of_its_oxygens_on_Hf": 0.43}, "Y": {"effective_coordination_number": 5.4, "oxygen_bond_angstrom": 2.247, "share_of_its_oxygens_on_Si": 0.58, "share_of_its_oxygens_on_Hf": 0.42}}, "Si_O_Si_bridges": 43, "oxygens_on_one_Si": 10, "O_O_bonds": 0}, "structure_from_the_learned_potentials": {"cell_angstrom": [10.5, 10.5, 30.0], "elements": "Si O Si O Si O Si Si O O O Si O Si O O O Si O O O O Si O Si O O O O Si O O O O O O Si Si Si Si Si O O O O O Si O O O O O O O O O Si O O O Si Si O O O Si O Si O O Si Si O O Hf Hf O O Hf O Hf O O O O Hf Hf O Hf O Hf O O Hf O O O O O Hf O Hf O O O O Hf O O O O Hf O O Hf O O Hf Hf O O Hf O Hf Hf O Hf O O O Hf O O O Hf O O O O O O Hf Hf O Ba O Ba O O O Ba Y O O Ba O Ba O Y Ba O", "tags": "01010000111111011111110110011001001011101000011110000010000101001101001012122112212112211222111221112121111122121111221112221212122122122212122211111111111111111", "positions_angstrom": [[3.743, 9.258, 7.469], [5.794, 2.085, 11.16], [0.996, 9.025, 6.628], [3.443, 1.355, 10.635], [5.669, 6.847, 7.636], [3.729, 0.395, 7.683], [1.188, 6.043, 6.308], [9.689, 3.949, 6.077], [7.05, 9.509, 12.306], [3.497, 8.713, 12.097], [7.535, 4.16, 12.599], [8.726, 1.326, 9.571], [1.615, 7.544, 10.536], [3.444, 4.582, 12.272], [6.398, 7.084, 9.061], [9.285, 6.246, 12.598], [4.29, 3.958, 13.485], [7.699, 5.819, 12.681], [0.28, 4.595, 10.131], [8.923, 0.191, 10.69], [3.001, 9.59, 14.936], [1.875, 4.138, 12.326], [3.985, 4.706, 6.43], [1.0, 2.157, 10.796], [3.024, 0.491, 14.092], [5.349, 4.508, 5.504], [6.988, 3.467, 7.338], [8.624, 2.678, 10.499], [8.027, 1.803, 13.152], [10.188, 5.199, 8.743], [9.614, 4.097, 7.704], [9.63, 8.874, 12.555], [8.946, 6.193, 9.027], [3.477, 3.138, 6.668], [3.389, 6.193, 12.239], [4.702, 2.614, 8.75], [8.533, 2.917, 12.131], [10.076, 7.495, 13.328], [4.51, 2.575, 10.349], [4.295, 1.884, 7.366], [0.679, 3.637, 11.373], [2.595, 9.152, 6.32], [4.532, 5.652, 7.68], [8.241, 4.316, 5.372], [0.747, 9.041, 8.239], [3.986, 4.02, 10.832], [2.451, 7.521, 11.985], [8.298, 8.36, 10.28], [1.219, 7.366, 13.072], [8.18, 1.117, 6.334], [0.695, 7.567, 5.961], [9.844, 1.242, 8.343], [0.072, 10.287, 6.14], [0.232, 5.026, 5.491], [1.532, 10.15, 10.364], [2.716, 5.594, 5.905], [6.854, 4.629, 6.186], [5.634, 1.477, 6.553], [7.288, 1.22, 8.744], [10.026, 3.445, 12.507], [9.772, 1.103, 6.692], [8.456, 9.382, 11.562], [5.046, 8.304, 7.133], [3.22, 8.6, 8.862], [7.156, 6.18, 11.19], [7.777, 6.897, 9.901], [6.85, 6.189, 6.696], [1.711, 8.798, 9.524], [0.929, 5.877, 7.92], [10.278, 2.436, 5.893], [1.976, 0.934, 11.203], [7.044, 1.832, 7.248], [7.239, 5.102, 20.118], [3.108, 3.079, 22.616], [5.191, 1.312, 18.968], [1.86, 6.571, 24.202], [5.963, 4.825, 24.626], [9.528, 3.222, 18.857], [2.861, 10.059, 20.557], [0.713, 4.822, 24.628], [1.86, 3.073, 24.202], [1.54, 10.237, 19.043], [8.358, 3.072, 22.616], [9.172, 1.325, 20.783], [4.49, 1.305, 17.131], [9.771, 8.321, 23.098], [7.11, 3.074, 24.202], [1.783, 6.547, 18.683], [2.777, 3.089, 20.523], [0.715, 8.322, 24.622], [4.522, 8.325, 23.098], [5.637, 10.075, 22.812], [1.57, 2.981, 18.846], [5.526, 4.672, 19.173], [4.58, 0.748, 13.646], [0.715, 1.324, 24.625], [8.357, 6.576, 22.615], [7.209, 8.002, 20.009], [0.839, 4.659, 16.778], [5.503, 8.451, 18.96], [3.156, 4.827, 24.574], [8.569, 6.571, 20.502], [0.386, 6.57, 22.812], [1.624, 1.386, 20.817], [4.308, 8.385, 20.967], [4.294, 4.809, 20.999], [8.268, 9.88, 20.397], [9.583, 8.32, 20.996], [0.388, 3.074, 22.812], [3.106, 10.073, 22.614], [1.794, 8.263, 20.572], [9.772, 4.821, 23.099], [4.235, 1.273, 20.849], [4.59, 6.571, 19.075], [0.254, 1.368, 19.12], [9.661, 6.58, 18.786], [8.407, 1.327, 24.574], [1.858, 10.072, 24.199], [0.545, 8.342, 18.923], [1.173, 8.686, 17.119], [1.783, 4.867, 20.53], [9.772, 1.324, 23.098], [5.964, 1.323, 24.627], [7.108, 6.574, 24.201], [8.315, 3.248, 20.417], [3.157, 8.324, 24.572], [3.014, 6.565, 20.427], [3.156, 1.325, 24.567], [6.623, 2.706, 19.498], [8.404, 4.825, 24.57], [4.522, 4.825, 23.099], [9.601, 4.82, 20.996], [8.407, 8.324, 24.574], [8.356, 10.075, 22.616], [0.584, 4.81, 18.74], [5.636, 3.074, 22.813], [3.107, 6.574, 22.615], [5.965, 8.326, 24.625], [9.537, 9.916, 18.928], [0.384, 10.072, 22.812], [6.014, 8.22, 17.098], [4.524, 1.324, 23.096], [7.11, 10.074, 24.203], [5.636, 6.576, 22.811], [5.534, 8.728, 14.39], [9.852, 7.383, 14.894], [5.254, 9.755, 10.608], [2.42, 1.592, 15.136], [4.129, 3.186, 18.983], [0.515, 1.177, 17.163], [0.017, 2.637, 15.316], [2.435, 0.036, 16.955], [4.04, 9.917, 18.84], [6.584, 10.375, 19.402], [1.748, 6.887, 15.738], [5.882, 4.755, 17.279], [3.653, 3.549, 16.415], [2.019, 0.657, 12.779], [5.877, 2.399, 13.246], [7.803, 6.456, 16.5], [6.927, 6.426, 13.922]]}, "structure_after_r2SCAN": {"cell_angstrom": [10.5, 10.5, 30.0], "elements": "Si O Si O Si O Si Si O O O Si O Si O O O Si O O O O Si O Si O O O O Si O O O O O O Si Si Si Si Si O O O O O Si O O O O O O O O O Si O O O Si Si O O O Si O Si O O Si Si O O Hf Hf O O Hf O Hf O O O O Hf Hf O Hf O Hf O O Hf O O O O O Hf O Hf O O O O Hf O O O O Hf O O Hf O O Hf Hf O O Hf O Hf Hf O Hf O O O Hf O O O Hf O O O O O O Hf Hf O Ba O Ba O O O Ba Y O O Ba O Ba O Y Ba O", "tags": "01010000111111011111110110011001001011101000011110000010000101001101001012122112212112211222111221112121111122121111221112221212122122122212122211111111111111111", "positions_angstrom": [[3.743, 9.258, 7.469], [5.838, 2.225, 11.165], [0.996, 9.025, 6.628], [3.505, 1.362, 10.627], [5.669, 6.847, 7.636], [3.729, 0.395, 7.683], [1.188, 6.043, 6.308], [9.689, 3.949, 6.077], [7.158, 9.499, 12.298], [3.495, 8.765, 11.956], [7.631, 4.205, 12.612], [8.731, 1.348, 9.564], [1.587, 7.553, 10.494], [3.47, 4.631, 12.201], [6.398, 7.084, 9.061], [9.392, 6.251, 12.566], [4.348, 4.023, 13.394], [7.798, 5.856, 12.669], [0.289, 4.617, 10.128], [8.976, 0.223, 10.675], [3.165, 9.624, 14.796], [1.893, 4.208, 12.326], [3.985, 4.706, 6.43], [1.087, 2.215, 10.736], [3.142, 0.505, 13.932], [5.349, 4.508, 5.504], [6.988, 3.467, 7.338], [8.637, 2.71, 10.468], [8.028, 1.809, 13.094], [10.188, 5.199, 8.743], [9.614, 4.097, 7.704], [9.749, 8.876, 12.451], [8.946, 6.193, 9.027], [3.477, 3.138, 6.668], [3.455, 6.236, 12.123], [4.702, 2.614, 8.75], [8.562, 2.933, 12.106], [10.182, 7.52, 13.267], [4.534, 2.615, 10.346], [4.295, 1.884, 7.366], [0.725, 3.663, 11.357], [2.595, 9.152, 6.32], [4.532, 5.652, 7.68], [8.241, 4.316, 5.372], [0.747, 9.041, 8.239], [3.923, 4.046, 10.748], [2.494, 7.543, 11.897], [8.324, 8.396, 10.217], [1.313, 7.372, 13.017], [8.18, 1.117, 6.334], [0.695, 7.567, 5.961], [9.844, 1.242, 8.343], [0.072, 10.287, 6.14], [0.232, 5.026, 5.491], [1.543, 10.202, 10.297], [2.716, 5.594, 5.905], [6.854, 4.629, 6.186], [5.634, 1.477, 6.553], [7.288, 1.22, 8.744], [10.076, 3.396, 12.474], [9.772, 1.103, 6.692], [8.536, 9.39, 11.514], [5.046, 8.304, 7.133], [3.22, 8.6, 8.862], [7.214, 6.219, 11.198], [7.789, 6.925, 9.886], [6.85, 6.189, 6.696], [1.72, 8.822, 9.517], [0.929, 5.877, 7.92], [10.278, 2.436, 5.893], [2.02, 0.962, 11.147], [7.044, 1.832, 7.248], [7.577, 5.228, 19.765], [3.451, 3.201, 22.368], [5.508, 1.426, 18.691], [2.202, 6.693, 23.955], [6.305, 4.947, 24.378], [9.807, 3.319, 18.617], [3.191, 10.181, 20.332], [1.055, 4.944, 24.381], [2.202, 3.195, 23.954], [1.813, 10.339, 18.88], [8.7, 3.194, 22.369], [9.485, 1.451, 20.551], [4.858, 1.42, 16.832], [10.114, 8.443, 22.85], [7.452, 3.195, 23.955], [2.076, 6.651, 18.477], [3.106, 3.201, 20.304], [1.058, 8.444, 24.375], [4.864, 8.447, 22.85], [5.979, 10.197, 22.565], [1.859, 3.119, 18.662], [5.816, 4.762, 18.912], [4.663, 0.717, 13.369], [1.057, 1.445, 24.378], [8.699, 6.698, 22.368], [7.521, 8.132, 19.786], [1.034, 4.763, 16.623], [5.804, 8.589, 18.769], [3.498, 4.948, 24.327], [8.86, 6.696, 20.269], [0.728, 6.692, 22.565], [1.946, 1.51, 20.617], [4.652, 8.52, 20.715], [4.636, 4.914, 20.747], [8.567, 10.003, 20.162], [9.915, 8.442, 20.734], [0.73, 3.195, 22.564], [3.448, 10.194, 22.367], [2.136, 8.369, 20.369], [10.115, 4.943, 22.852], [4.569, 1.389, 20.6], [4.912, 6.685, 18.849], [0.559, 1.489, 18.96], [9.96, 6.712, 18.568], [8.749, 1.449, 24.326], [2.201, 10.194, 23.952], [0.826, 8.458, 18.772], [1.402, 8.808, 16.95], [2.112, 4.989, 20.342], [10.115, 1.446, 22.851], [6.306, 1.445, 24.38], [7.45, 6.696, 23.954], [8.607, 3.371, 20.171], [3.499, 8.445, 24.325], [3.338, 6.674, 20.191], [3.499, 1.447, 24.32], [6.92, 2.824, 19.254], [8.746, 4.946, 24.323], [4.864, 4.946, 22.851], [9.928, 4.943, 20.718], [8.75, 8.446, 24.327], [8.699, 10.197, 22.369], [0.847, 4.931, 18.604], [5.978, 3.196, 22.566], [3.449, 6.696, 22.368], [6.307, 8.448, 24.377], [9.822, 10.055, 18.703], [0.726, 10.194, 22.565], [6.318, 8.325, 16.916], [4.867, 1.445, 22.849], [7.453, 10.196, 23.956], [5.978, 6.697, 22.563], [5.728, 8.8, 14.397], [9.987, 7.464, 14.834], [5.319, 9.83, 10.665], [2.647, 1.65, 14.975], [4.418, 3.273, 18.734], [0.825, 1.291, 17.01], [0.181, 2.694, 15.219], [2.687, 0.115, 16.794], [4.325, 10.053, 18.58], [6.884, 10.491, 19.165], [1.964, 6.982, 15.618], [6.09, 4.822, 17.008], [3.764, 3.653, 16.272], [2.026, 0.66, 12.716], [5.912, 2.438, 13.281], [8.075, 6.501, 16.396], [7.065, 6.489, 13.914]]}, "run_times": ["melt and quench of 2 cells with the learned potential PET-MAD, 64 runs (161 atoms): 1,936 to 6,638 s each on 4 vCPUs (AMD EPYC, Intel Xeon).", "r²SCAN relaxation, 128 runs (161 atoms): 107 to 960 s each on 16 vCPUs (AMD EPYC, Intel Xeon).", "HSE06 single point, 4 runs (161 atoms): 423 to 945 s each on 16 vCPUs (AMD EPYC, Intel Xeon)."]}